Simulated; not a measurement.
{"formula": "HfOS", "space_group": "P2_13", "property": "band gap", "method": {"name": "HSE06, without phonons or spin–orbit coupling, but for the values that name the coupling", "program": "dft"}, "notes": ["HSE06's band edges were sought on its k-mesh, at points where the ground state's bands lie at or near their edges, and where its own levels pointed to a narrower gap. So a place that symmetry doesn't fix is usually taken from those bands, and is only rough.", "The change that spin–orbit coupling makes to the gap is from HSE06 made self-consistent with it.", "Coordinates of k are in the reciprocal axes of the conventional cell."], "caution": "The crystal's structure or ground state is in some doubt; see the notes after the results.", "values": {"band_gap_eV": 4.01, "gap_type": "indirect", "valence_top_at": "Γ", "conduction_bottom_at": "near k = (0.4, 0.4, 0.4)", "least_direct_gap_eV": 4.78, "least_direct_gap_at": "near k = (0.4, 0.4, 0.4)", "band_gap_with_spin_orbit_eV": 3.89, "least_direct_gap_with_spin_orbit_eV": 4.7}, "structure": {"cell": {"a": 5.681}, "sites": [["Hf", "4a", 0.32, 0.32, 0.32], ["O", "4a", 0.9048, 0.9048, 0.9048], ["S", "4a", 0.5812, 0.5812, 0.5812]], "relaxed_in": "r²SCAN", "starting_structure": "a calculated one from the Materials Project"}, "ground_state": {"method": "r²SCAN", "program": "dft", "energy_above_hull_meV_per_atom": 0, "band_gap_eV": 3.29, "band_gap_with_spin_orbit_eV": 3.18, "magnetic_order": "none"}, "notes_on_the_results": {"notes": ["The remaining notes are on the crystal's structure and ground state.", "Learned potentials relaxed some other structures of this formula and put them higher, and DFT didn't calculate them, so one may still be lower."], "on_the_method": {"known_error": "In our tests on crystals other than halides to which it gave 4 to 6 eV, HSE06 missed 14 measured band gaps by 0.4 eV on average, nearly always too narrow, and 28 edges of absorption by as much, either way."}}, "run_times": {"this_property": ["HSE06 single point with band energies, 2 runs (12 atoms): 13 s (3×3×3 k-mesh, bands at 1 k-point) and 25 s (32 k-points, bands at 2 k-points) on 16 vCPUs (AMD EPYC).", "HSE06+SOC single point with band energies (12 atoms, 3×3×3 k-mesh, bands at 1 k-point): 4.3 min on 16 vCPUs (Intel Xeon).", "Together these used 79 vCPU-minutes."]}}